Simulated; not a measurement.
{"formula": "NdCrO4", "space_group": "I4_1/amd", "property": "phonon spectrum", "method": {"name": "harmonic phonons by finite displacements in r²SCAN+U", "program": "Our DFT code for the forces and phonopy 4.13 for the dynamical matrices, with our own scripts for the force constants, their interpolation and the sums", "known_error": "In our tests of r²SCAN, 11 of 136 crystals with a measured structure had an imaginary mode, and in 7 crystals whose lowest mode was at 20i to 73i cm⁻¹, VASP's lay within 9 cm⁻¹ of it. Those tests had phonopy's usual interpolation, and not this one, which hasn't been tested against measurement. It's least sure for the softest sound waves, which it can make too stiff or too soft, above all in layers, chains or molecules."}, "notes": ["The force constants are from frozen waves at 4 distinct wavevectors, on a superlattice that is at least 12 Å across.", "The LO–TO splitting is from Born charges and ε∞ found by perturbation theory in our DFT code with PBEsol+U, on the crystal as relaxed in PBEsol+U, with a U of 2.8 eV on Cr, so the longitudinal modes and the highest frequency are less sure than the rest.", "The optical frequencies at Γ are without the shift of the longitudinal modes.", "The zone's boundary is listed only where a wave doubles the cell.", "A negative frequency is an imaginary one.", "Wavevectors q are in the reciprocal axes of the conventional cell.", "Our tests of these vibrations against measurement had no crystal with a partly filled 4f shell in the core.", "The remaining notes are on the crystal's structure and ground state.", "Nd is calculated as trivalent, with its 4f electrons held in the core, so their moment and levels are left out. Its PAW file is pslibrary's, regenerated with an added f projector that was set by agreement with VASP.", "r²SCAN+U can choose the wrong magnetic order, or give one to a crystal that really has none."], "caution": "Some of these results are doubtful; see the notes after them.", "values": {"has_imaginary_modes": true, "most_imaginary_frequency_cm-1": -126, "most_imaginary_at": "Γ", "highest_frequency_cm-1": 954, "optical_frequencies_at_gamma_cm-1": [-126, 77, 81, 108, 108, 129, 152, 152, 158, 163, 163, 240, 243, 243, 252, 277, 277, 284, 284, 369, 369, 405, 470, 470, 494, 727, 727, 769, 769, 849, 858, 869, 883], "highest_longitudinal_frequency_at_gamma_cm-1": 945, "frequencies_at_zone_boundary_cm-1": {"q = (1/2, 0, 1/2)": [-122, -108, 60, 98, 114, 114, 120, 131, 137, 152, 174, 174, 176, 185, 229, 246, 257, 260, 270, 273, 316, 324, 339, 342, 416, 425, 474, 516, 732, 768, 769, 775, 845, 866, 870, 941], "q = (0, 0, 1)": [-108, -108, 40, 40, 100, 100, 118, 118, 150, 150, 159, 159, 168, 168, 245, 245, 258, 258, 262, 262, 294, 294, 363, 363, 432, 432, 500, 500, 719, 719, 786, 786, 865, 865, 904, 904], "q = (1/2, 1/2, 0)": [-104, -104, 82, 82, 114, 114, 134, 134, 142, 142, 152, 152, 179, 179, 240, 240, 255, 255, 259, 259, 329, 329, 340, 340, 436, 436, 480, 480, 750, 750, 845, 845, 850, 850, 866, 866]}, "dispersion_cm-1": {"(ζ, 0, 0)": {"ζ = 0": [-126, 0, 0, 0, 77, 81, 108, 108, 129, 152, 152, 158, 163, 203, 240, 243, 243, 252, 277, 277, 284, 309, 369, 369, 405, 470, 470, 494, 727, 769, 769, 849, 858, 862, 869, 883], "ζ = 1/6*": [-126, 14, 23, 50, 58, 86, 112, 113, 126, 151, 156, 157, 163, 203, 240, 244, 244, 250, 276, 276, 285, 314, 364, 369, 407, 467, 471, 494, 727, 770, 772, 850, 852, 867, 868, 882], "ζ = 1/2*": [-123, -75, 35, 65, 109, 116, 117, 127, 128, 143, 153, 163, 170, 185, 241, 245, 249, 252, 264, 270, 291, 332, 340, 368, 420, 450, 479, 494, 726, 771, 778, 826, 862, 868, 872, 890], "ζ = 1": [-108, -108, 40, 40, 100, 100, 118, 118, 150, 150, 159, 159, 168, 168, 245, 245, 258, 258, 262, 262, 294, 294, 363, 363, 432, 432, 500, 500, 719, 719, 786, 786, 865, 865, 904, 904]}, "(ζ, ζ, 0)": {"ζ = 0": [-126, 0, 0, 0, 77, 81, 108, 108, 129, 152, 152, 158, 163, 203, 240, 243, 243, 252, 277, 277, 284, 309, 369, 369, 405, 470, 470, 494, 727, 769, 769, 849, 858, 862, 869, 883], "ζ = 1/4*": [-124, -41, 47, 67, 82, 99, 113, 118, 129, 150, 155, 163, 167, 197, 240, 244, 246, 249, 270, 272, 301, 318, 356, 361, 415, 459, 473, 489, 734, 763, 796, 850, 854, 861, 868, 877], "ζ = 1/2": [-104, -104, 82, 82, 114, 114, 134, 134, 142, 142, 152, 152, 179, 179, 240, 240, 255, 255, 259, 259, 329, 329, 340, 340, 436, 436, 480, 480, 750, 750, 845, 845, 850, 850, 866, 866]}, "(0, 0, ζ)": {"ζ = 0": [-126, 0, 0, 0, 77, 81, 108, 108, 129, 152, 152, 158, 163, 163, 243, 243, 252, 277, 277, 284, 284, 327, 369, 369, 405, 470, 475, 494, 727, 727, 769, 769, 858, 869, 883, 945], "ζ = 1/4*": [-128, -32, 38, 38, 89, 102, 103, 103, 135, 135, 152, 169, 178, 178, 240, 248, 248, 277, 277, 294, 294, 308, 359, 359, 407, 445, 475, 516, 729, 729, 769, 769, 846, 874, 878, 950], "ζ = 1/2*": [-123, -101, 64, 64, 93, 93, 107, 136, 136, 159, 176, 178, 178, 178, 224, 253, 253, 263, 275, 275, 314, 314, 340, 340, 414, 427, 474, 531, 731, 731, 772, 772, 839, 872, 875, 953], "ζ = 1": [-108, -108, 40, 40, 100, 100, 118, 118, 150, 150, 159, 159, 168, 168, 245, 245, 258, 258, 262, 262, 294, 294, 363, 363, 432, 432, 500, 500, 719, 719, 786, 786, 865, 865, 904, 904]}}, "density_of_states": {"bin_width_cm-1": 50, "percent_of_modes": [1, 5, 15, 12, 6, 12, 8, 3, 5, 4, 2, 0, 0, 0, 4, 6, 3, 8, 2, 0], "percent_imaginary": 5.4}, "mean_frequency_cm-1": null, "zero_point_energy_meV_per_atom": null, "vibrational_entropy_J_per_K_mol_atoms": null, "isochoric_heat_capacity_J_per_K_mol_atoms": null}, "structure": {"origin_choice": 2, "cell": {"a": 7.327, "c": 6.408}, "sites": [["Nd", "4a", 0, 0.75, 0.125], ["Cr", "4b", 0, 0.25, 0.375], ["O", "16h", 0, 0.073, 0.2041]], "relaxed_in": "r²SCAN+U (U = 1 eV on Cr)", "starting_structure": "a measured one from the Crystallography Open Database"}, "ground_state": {"method": "r²SCAN+U", "program": "our DFT code", "energy_above_hull_meV_per_atom": 0, "magnetic_order_without_4f_moments": "antiferromagnetic"}, "notes_on_the_results": {"notes": ["For the interpolation, each force constant, apart from the dipoles' part, which is summed by Ewald's method, is shared among its pair's periodic images, with weights that fall as the seventh power of their distance, and the shares are then adjusted to meet Born and Huang's conditions of rotational invariance and zero stress. That leaves the modes at the superlattice's own wavevectors as they were calculated.", "There are imaginary modes at 4 of the 4 wavevectors that were calculated. The lowest calculated mode is 126i cm⁻¹ at Γ. It has 100% of its kinetic energy on O, and moves the atoms mostly perpendicular to c. O moves furthest. So the crystal would distort at 0 K, unless zero-point motion prevents it. Heat can make such a structure stable, which harmonic phonons can't show.", "The sums over the modes don't count as values, since they need every mode to be real. With every imaginary mode, which is 5.4% of all, taken as a real one of the same size, the sums over the zone give a mean frequency of 363 cm⁻¹, a zero-point energy of 67.5 meV per atom, and at 298 K an entropy of 22.0 and a heat capacity of 18.9 J/(K·mol of atoms). The lowest gap in the spectrum runs from 203 to 224 cm⁻¹.", "The forces are those of its calculated antiferromagnetic order at 0 K.", "The dispersion's lines are in the reciprocal axes of the conventional cell, and run from Γ up to the wave that doubles the primitive cell. A point with * is interpolated, which is least sure for the lowest branches, and can make a real mode imaginary, or an imaginary one real. At ζ = 0 the longitudinal modes have their shift for that direction. A mode with * that lies below the lowest calculated one may be the interpolation's own error.", "The remaining notes are on the crystal's structure and ground state.", "In our tests on oxides of tetravalent or pentavalent Cr, so narrow a gap in r²SCAN with a U was typically a quarter of HSE06's. So it may be several times too narrow, though the only one that we could set against measurement was too wide."]}, "run_times": {"this_property": ["Our DFT code, r²SCAN+U single point (12 atoms, 360 k-points, spin-polarised): 45 s on 4 vCPUs (AMD EPYC).", "Our DFT code, r²SCAN+U single point, 28 runs (spin-polarised): from 44 s (12 atoms, 360 k-points) to 2.0 min (24 atoms, 180 k-points) on 16 vCPUs (AMD EPYC), summing to 43 min.", "Our DFT code, PBEsol+U single point, 5 runs (12 atoms, spin-polarised): from 5 s (3×3×3 k-mesh, light settings) to 2.0 min (4×4×4 k-mesh) on 4 vCPUs (AMD EPYC), summing to 2.8 min.", "Our DFT code, PBEsol+U search for the lowest filling of the orbitals, 2 runs (12 atoms, 3×3×3 k-mesh, spin-polarised, light settings): 5 s to 2.5 min each on 4 vCPUs (AMD EPYC).", "Our DFT code, PBEsol+U relaxation (12 atoms, 5×5×5 k-mesh, spin-polarised, 5 steps): 59 s on 4 vCPUs (AMD EPYC).", "Our DFT code, PBEsol+U single point with band energies (12 atoms, 6×6×6 k-mesh, bands at 95 k-points, spin-polarised): 34 s on 16 vCPUs (AMD EPYC).", "Our DFT code, PBEsol+U single point with band energies, 2 runs (12 atoms, 6×6×6 k-mesh, spin-polarised): 35 s (bands at 17 k-points) and 40 s (bands at 13 k-points) on 4 vCPUs (AMD EPYC).", "Our DFT code, PBEsol+U DFPT permittivity and Born charges with their ground state (12 atoms, 6×6×6 k-mesh, 6×6×6 k-mesh for the field's response in a reduced basis, 800-point k-mesh for the sum of the electric susceptibility, spin-polarised): 3.1 min on 16 vCPUs (AMD EPYC).", "phonopy, phonon spectrum and thermal properties from given force constants (12 atoms): 5 s on 4 vCPUs (AMD EPYC).", "phonopy, phonon spectrum and thermal properties from given force constants (12 atoms): 28 s on 1 vCPU (Intel Xeon).", "phonopy, phonon density of states from given force constants (12 atoms): 11 s on 1 vCPU (Intel Xeon).", "phonopy, phonon dispersion from given force constants (12 atoms): 1 s on 1 vCPU (Intel Xeon).", "Together these used 13 vCPU-hours."]}}